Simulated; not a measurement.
{"reaction": "HfEt(OMe)3 → Hf(OMe)3 + Et", "what": "Loss of Et from ethyltrimethoxohafnium as a radical, in the gas", "ligands": {"Et": "ethyl", "OMe": "methoxo"}, "about": "Each species is calculated as one uncharged molecule in vacuum, in its lowest form found, whatever its form in a real solid, liquid or vapour. Molecules are chosen to fill series, and some have never been made.", "series": ["Loss of Et from MEt(OMe)3 as a radical, in the gas", "Loss of X from Hf(OMe)3X as a radical, in the gas", "Loss of Et from HfEtZ3 as a radical, in the gas"], "method": {"program": "The DFT code, in Gaussian basis sets, with all electrons and scalar relativity (X2C).", "structures": "Shapes, conformers and spins were searched with the learned potential OrbMol-v2. The lowest few of each spin were then relaxed in PBE0-D3(BJ), which also gave the harmonic vibrations. That used x2c-TZVPPall on C and H, and the energies' basis on other atoms.", "energies": "Single points on those structures, each with a search for lower electronic states, in x2c-TZVPPall (quadruple zeta from K on) with added diffuse functions, and with no counterpoise correction. Open shells are unrestricted, and so is a singlet where that lowers it. Each species has the spin that is lowest in ωB97M-V, which is the main method. ωB97M(2) is a double hybrid. Its second-order term can fail badly for a partly filled d shell, above all in the first row.", "CCSD(T)": "On restricted Hartree–Fock orbitals, in x2c-TZVPPall, plus MP2's change on going to x2c-QZVPPall with added diffuse functions. Hf to Hg instead have cc-pwCVTZ-PP and cc-pwCVQZ-PP, with core potentials. The valence is correlated, with any shells just under it, and the rest is frozen. It isn't extrapolated to a complete basis.", "thermal_terms": "An ideal gas at 1 bar, of rigid rotors with PBE0-D3(BJ)'s unscaled harmonic vibrations. The entropy of modes under about 100 cm⁻¹ is damped by Grimme's formula. Only one conformer counts, so entropies and free energies of floppy molecules are rough. All the methods share these terms, and the spin–orbit shift.", "charges_and_bond_orders": "Intrinsic charges and spin populations come from the DFT code's own form of intrinsic atomic orbitals, and bond orders are Wiberg–Mayer indices in similar orbitals.", "spin_orbit_coupling": "Its shift is that of self-consistent two-component PBE0, in a triple-zeta basis with spin–orbit core potentials on heavy atoms. A light degenerate radical has its first-order lowering instead, and a free F, Cl or Br atom has its hydride's shift plus that lowering (an atom's from the DFT code's built-in PBE atom)."}, "check_against_measurements": "This reaction counts as unchecked, as the check had too few cases like it. On 30 measured transition metals' bond enthalpies (nearly all to F, Cl or methyl, and none of them to Zr or Hf), ωB97M-V is off by a mean of 18 kJ/mol (4.8%), and passes the marks that were set beforehand.", "check_of_the_search": "Of 139 random reactions that were searched again, with 2.5 times the effort and other random starts, 0 of 263 species and 2 of 32 saddles came out over 4 kJ/mol lower. The largest fall in a barrier was 41 kJ/mol (13%). The reaction enthalpies moved by a mean of 0.1 kJ/mol (0.04%). That leaves out 1 whose repeat hadn't ended.", "products_less_reactants": {"enthalpy_at_298_K_kJ_per_mol": {"ωB97M-V": 300.8, "PBE0-D3(BJ)": 284.7, "r²SCAN-D4": 271.2, "ωB97M(2)": 299.7, "CCSD(T)": 296.6}, "agreement": "The 5 values agree on its sign. They span 30 kJ/mol, or 10% of ωB97M-V's.", "its_parts_kJ_per_mol": {"ωB97M-V electronic energy": 309.8, "spin–orbit shift": 0.3, "PBE0-D3(BJ) zero-point energy": -11.8, "heating to 298 K": 2.5}, "PBE0-D3(BJ)_entropy_at_298_K_J_per_mol_K": 191, "ωB97M-V_Gibbs_energy_at_1_bar_kJ_per_mol": {"298 K": 244, "500 K": 203, "700 K": 163}, "D3(BJ)_dispersion's_part_of_PBE0's_value_kJ_per_mol": 11.3}, "the_broken_bond_in_PBE0-D3(BJ)": {"ligand": "Et", "distances_Å": {"Hf–C": 2.224}, "bond_order": 0.82, "relaxed_force_constant_N_per_m": 186, "ligand's_intrinsic_charge_e": -0.41, "ligand's_Bader_charge_e": -0.56, "electronic_energy_to_part_the_unrelaxed_fragments_kJ_per_mol": 343, "their_relaxation_afterwards_kJ_per_mol": {"the rest": -11, "the ligand": -38}}, "ceilings_on_the_rate": {"method": "A rough ceiling, as no path was searched: the equilibrium constant, times the rate at which the two products would rejoin if every collision of hard spheres 5 Å across did so, and at most kT/h. A barrier to rejoining, a change of spin or the need to line up makes the real rate lower, perhaps by powers of ten. It's the forward rate alone, in the high-pressure limit, so a small molecule at a reactor's pressure can be far slower, and a surface far faster. The rates aren't checked against measurements, and an error of 10 kJ/mol changes one 8-fold at 300 °C. The methods share their entropies, whose error can be tenfold too, and isn't in the spread.", "200 °C": {"log10_of_the_rate_per_s": {"ωB97M-V": -13.2, "PBE0-D3(BJ)": -11.4, "r²SCAN-D4": -9.9, "ωB97M(2)": -13.1, "CCSD(T)": -12.7}, "spread_across_methods_in_powers_of_ten": 3.3, "in_ωB97M-V": {"set_by": "the products' parting", "ΔH_kJ_per_mol": 300, "log10_of_the_prefactor_of_exp(−ΔH/RT)_per_s": 19.9}}, "300 °C": {"log10_of_the_rate_per_s": {"ωB97M-V": -7.4, "PBE0-D3(BJ)": -5.9, "r²SCAN-D4": -4.7, "ωB97M(2)": -7.3, "CCSD(T)": -7.0}, "spread_across_methods_in_powers_of_ten": 2.7, "in_ωB97M-V": {"set_by": "the products' parting", "ΔH_kJ_per_mol": 299, "log10_of_the_prefactor_of_exp(−ΔH/RT)_per_s": 19.9}}, "400 °C": {"log10_of_the_rate_per_s": {"ωB97M-V": -3.3, "PBE0-D3(BJ)": -2.0, "r²SCAN-D4": -1.0, "ωB97M(2)": -3.2, "CCSD(T)": -2.9}, "spread_across_methods_in_powers_of_ten": 2.3, "in_ωB97M-V": {"set_by": "the products' parting", "ΔH_kJ_per_mol": 297, "log10_of_the_prefactor_of_exp(−ΔH/RT)_per_s": 19.8}}}, "species": [{"species": "HfEt(OMe)3", "name": "ethyltrimethoxohafnium", "formula": "C5H14HfO3", "spin": "singlet", "starts_relaxed": {"by the learned potential": 32, "by DFT, until clearly higher": 1}, "in_PBE0-D3(BJ)": {"bonds_to_the_centre": [{"ligand": "Et", "count": 1, "distances_Å": {"Hf–C": 2.224}, "bond_order": 0.82, "relaxed_force_constant_N_per_m": 186, "ligand's_intrinsic_charge_e": -0.41}, {"ligand": "OMe", "count": 3, "distances_Å": {"Hf–O": 1.911}, "bond_order": 1.01, "relaxed_force_constant_N_per_m": 406, "ligand's_intrinsic_charge_e": -0.37}], "angles_degrees": {"C–Hf–O": [104, 105], "O–Hf–O": [114]}, "centre's_charge_e": {"intrinsic": 1.52, "Bader": 2.55}, "dipole_moment_D": 1.77, "highest_filled_level_eV": -6.57, "orbital_gap_eV": 6.24, "zero_point_energy_kJ_per_mol": 492.3, "entropy_at_298_K_J_per_mol_K": 548, "strongest_harmonic_infrared_bands_[cm⁻¹,km/mol]": [[499, 83], [1224, 1318], [1269, 150], [3006, 403], [3074, 256]], "atoms_Å": "Hf 0.000 0.000 0.000; C 2.296 -1.304 -1.745; C 2.094 -0.645 -0.380; H 1.673 -2.195 -1.858; H 2.031 -0.626 -2.561; H 3.332 -1.616 -1.916; H 2.753 0.228 -0.281; H 2.397 -1.333 0.420; C -0.094 1.432 2.964; O 0.027 0.814 1.729; H 0.804 1.262 3.566; H -0.954 1.039 3.516; H -0.227 2.513 2.849; C -0.779 2.104 -2.412; O -0.387 1.218 -1.421; H -1.734 1.800 -2.854; H -0.895 3.115 -2.009; H -0.031 2.140 -3.211; C -1.855 -2.720 -0.115; O -1.020 -1.614 -0.078; H -1.267 -3.642 -0.158; H -2.504 -2.690 -0.997; H -2.490 -2.762 0.776"}}, {"species": "Hf(OMe)3", "name": "trimethoxohafnium", "formula": "C3H9HfO3", "spin": "doublet", "⟨S²⟩_in_ωB97M-V": 0.751, "starts_relaxed": {"by the learned potential": 32, "by DFT, until clearly higher": 1}, "in_PBE0-D3(BJ)": {"bonds_to_the_centre": [{"ligand": "OMe", "count": 3, "distances_Å": {"Hf–O": 1.909}, "bond_order": 1.01, "relaxed_force_constant_N_per_m": 411, "ligand's_intrinsic_charge_e": -0.38}], "angles_degrees": {"O–Hf–O": [120]}, "centre's_charge_e": {"intrinsic": 1.15, "Bader": 2.07}, "centre's_intrinsic_spin_population": 1.04, "dipole_moment_D": 0.01, "highest_filled_level_eV": -4.47, "orbital_gap_eV": 3.16, "zero_point_energy_kJ_per_mol": 324.6, "entropy_at_298_K_J_per_mol_K": 483, "strongest_harmonic_infrared_bands_[cm⁻¹,km/mol]": [[174, 31], [493, 152], [1222, 1393], [3010, 346], [3079, 203]], "atoms_Å": "Hf 0.000 0.000 0.000; C -3.050 -1.047 0.682; O -1.767 -0.606 0.394; H -3.733 -0.807 -0.138; H -3.430 -0.573 1.593; H -3.061 -2.131 0.830; C 1.439 -0.848 -2.841; O 0.834 -0.495 -1.644; H 0.697 -1.205 -3.563; H 2.171 -1.646 -2.682; H 1.959 0.009 -3.280; C 1.607 1.897 2.164; O 0.934 1.097 1.252; H 0.916 2.586 2.661; H 2.382 2.488 1.666; H 2.087 1.282 2.932"}}, {"species": "Et", "name": "ethyl radical", "formula": "C2H5", "smiles": "[CH2]C", "spin": "doublet", "⟨S²⟩_in_ωB97M-V": 0.753}], "run_times": ["search over shapes, conformers and spins, with the learned potential OrbMol-v2, 3 runs (7 to 23 atoms): 14 to 128 s each on 4 vCPUs (AMD EPYC, Intel Xeon).", "PBE0-D3(BJ) relaxations and vibrations, in the DFT code, 2 runs (16 to 23 atoms): 288 to 379 s each on 8 vCPUs (AMD EPYC).", "single points in four functionals, with PBE0's charges and bond orders, in the DFT code, 2 runs (16 to 23 atoms): 140 to 207 s each on 8 vCPUs (AMD EPYC).", "PBE0-D3(BJ) relaxations and vibrations, in the DFT code (7 atoms): 20 s on 4 vCPUs (AMD EPYC).", "single points in four functionals, with PBE0's charges and bond orders, in the DFT code (7 atoms): 19 s on 4 vCPUs (AMD EPYC).", "PBE0 single points without and with spin–orbit coupling, in the DFT code, 2 runs (16 to 23 atoms): 26 to 48 s each on 8 vCPUs (AMD EPYC).", "CCSD(T) in a triple-zeta basis, and MP2 in a quadruple-zeta one, in the DFT code (23 atoms): 27 s on one H200.", "CCSD(T) in a triple-zeta basis, and MP2 in a quadruple-zeta one, in the DFT code, in which at least one calculation stopped for want of memory (16 atoms): 110 s on 16 vCPUs (AMD EPYC).", "CCSD(T) in a triple-zeta basis, and MP2 in a quadruple-zeta one, in the DFT code (16 atoms): 1,003 s on 32 vCPUs (AMD EPYC).", "PBE0 single points without and with spin–orbit coupling, in the DFT code (7 atoms): 6 s on 4 vCPUs (AMD EPYC).", "CCSD(T) in a triple-zeta basis, and MP2 in a quadruple-zeta one, in the DFT code (7 atoms): 9 s on 4 vCPUs (AMD EPYC).", "PBE0-D3(BJ) single points of the two unrelaxed fragments, in the DFT code (16 atoms): 17 s on 8 vCPUs (AMD EPYC)."]}